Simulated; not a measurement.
{"formula": "TaRhGe", "space_group": "Pnma", "property": "dilute substitutional solute", "of": {"solute": "Ga"}, "method": {"name": "r²SCAN supercell, relaxed in a fixed cell and corrected for its strain", "program": "dft", "known_error": "In pure non-magnetic metals, plain r²SCAN missed 22 measured heats of solution by 0.13 eV on average and up to 0.5, 32 changes of volume by 0.6 Å³ and up to 3.8, with transition metals' the worst, and 18 bindings with a vacancy by 0.07 eV and up to 0.2, and all three heats at saturation were 0.3 to 0.7 eV too high; no compound was checked."}, "notes": ["One atom of Ga took the place of one of Ge or Rh or Ta in a supercell of 48 atoms that repeats every 9.8 Å, and the atoms were relaxed in the fixed cell. Each of three unlike sites was calculated.", "The values leave out spin–orbit coupling.", "The remaining notes are on the crystal's structure and ground state.", "A real form can lie above another if it is made at high pressure or temperature. DFT can also misrank two forms, as r²SCAN puts rutile above anatase, and hcp Co above bcc."], "values": {"replaces": "Ge", "heat_of_solution_from_its_element_eV": -0.39, "chemical_potential_of_the_replaced_atom_for_that_heat_from_its_element_eV": -0.69, "heat_of_solution_at_saturation_eV": 0.45, "change_of_volume_Å3_per_solute_atom": 0.2}, "structure": {"cell": {"a": 6.432, "b": 3.827, "c": 7.426}, "sites": [["Ta", "4c", 0.0279, 0.25, 0.1777], ["Rh", "4c", 0.1436, 0.25, 0.5632], ["Ge", "4c", 0.26, 0.25, 0.8759]], "relaxed_in": "r²SCAN", "starting_structure": "a calculated one from the Materials Project"}, "ground_state": {"method": "r²SCAN", "program": "dft", "energy_above_hull_meV_per_atom": 27, "magnetic_order": "none"}, "notes_on_the_results": {"notes": ["Its heat of solution on Ge is −0.39 eV, counted from α-Ga (space group Cmce), so dissolving it gives off heat. That is for the growth of the host that favours the solute most, with a chemical potential, counted from the element at 0 K, of −0.69 eV for Ge, in equilibrium with solid Ta₅Ge₃ from our own calculations and solid TaRh₂ from our own calculations. The heat would be 1.17 eV on Rh and 1.85 eV on Ta, in the growth that favours each. So those differences needn't be site preferences. The Ga prefers the site of Ge to that of Rh by 1.82 eV where the host is grown poorest in Ge, and the site of Ge to that of Rh by 0.89 eV where it is poorest in Rh or Ta. At saturation the heat on Ge is 0.45 eV, with chemical potentials, counted from the elements at 0 K, of −0.50 eV for Ga and −0.36 eV for Ge, in equilibrium with solid Ta₅Ge₃ from our own calculations, solid RhGa from the Materials Project and solid Rh₂TaGa from OQMD. That heat depends on how stable solid Ta₅Ge₃ and solid Rh₂TaGa really are, for which only a predicted structure was used. The higher the heat at saturation, the less dissolves.", "With the Ga on Ge, relaxing moves the nearest atoms: 4 Rh by 0.01 Å outwards; 5 Ta by 0.01 Å inwards. The Ga stays on the site, and as nearest neighbours has 4 Rh at 2.46 to 2.52 Å and 5 Ta at 2.68 to 2.76 Å. By the cell's stress and the host's bulk modulus, each atom of Ga would hardly change the crystal's volume, by 0.2 Å³. This state has no moments, and no run started with one on the solute.", "On Rh the Ga would change the volume by +1.7 Å³, and has 4 Ge at 2.51 to 2.61 Å, 2 Rh at 2.75 Å and 5 Ta at 2.92 to 2.99 Å. On Ta it would change the volume by +1.2 Å³, and has 5 Ge at 2.70 to 2.77 Å and 6 Rh at 2.88 to 3.03 Å.", "No site between the atoms was calculated. Each cell was relaxed again after the Ga had been pushed 0.3 Å off its place, so that no symmetry could hold it. That gained no more than 0.02 eV. A lower form may still have been missed. Zero-point motion and the entropy of vibrations are left out.", "The remaining notes are on the crystal's structure and ground state.", "The crystal lies 27 meV per atom above another structure of this formula, one built by analogy with a form of TaRhSn, in space group F-43m."]}, "run_times": {"this_property": ["Choice of a supercell: 2 s on 16 vCPUs (AMD EPYC).", "r²SCAN single point, 9 runs: from 11 s (12 atoms, 864 k-points) to 3.6 min (48 atoms, 6×6×6 k-mesh) on 16 vCPUs, summing to 11 min.", "r²SCAN relaxation in a fixed cell, 9 runs (48 atoms, 3×3×3 k-mesh): from 33 s (4 steps) to 83 s (7 steps) on 16 vCPUs, summing to 7.8 min.", "Together these used 5.1 vCPU-hours.", "Its runs, timed or not, include those on the perfect crystal, but not any shared ones behind its elements' energies and its competing phases."]}}